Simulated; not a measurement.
{"formula": "SmPdSn", "space_group": "Pnma", "property": "surface energy and work function", "of": {"face": "(1 0 0)", "termination": "Sm, with PdSn at 1.37 Å beneath it as cut"}, "method": {"name": "r²SCAN on a slab", "program": "our DFT code", "known_error": "In our r²SCAN tests, work functions were 0.2 eV too low on average and up to 0.7 (37 faces of 16 crystals), and five elements' mean surface energies within 21% of measurement; compounds' are untested."}, "notes": ["The surface stress is rough: in our test on one face of a metal, it went from 0.8 to 1.9 N/m with the mesh and the thickness.", "The cut parts a slightly buckled plane of atoms, and a face that ends in the whole plane can have very different values.", "The cut breaks 16.1 Sm–Pd (3.40 to 3.41 Å), 16.1 Sm–Sn (3.23 to 3.31 Å), 5.4 Pd–Sn (2.90 Å) and 5.4 Sm–Sm (3.76 Å) bonds per nm², for the two new faces together.", "The slab is bare and stoichiometric. A learned potential (PET-OMat) chose its cut and starting positions, from which r²SCAN relaxed it. A reconstruction may have been missed, and no other thickness was tried.", "The values leave out spin–orbit coupling.", "The remaining notes are on the crystal's structure and ground state.", "Sm is calculated as trivalent, with its 4f electrons held in the core, so their moment and levels are left out. Its PAW file is pslibrary's, regenerated with an added f projector that was set by agreement with VASP.", "The ground state's values with spin–orbit coupling are our DFT code's without it, plus the changes that VASP finds in r²SCAN, since our DFT code can't add it with our PAW files that hold 4f electrons in the core."], "caution": "The crystal's structure or ground state is in some doubt; see the notes after the results.", "structure": {"cell": {"a": 7.383, "b": 4.664, "c": 7.968}, "sites": [["Sm", "4c", -0.0108, 0.25, 0.2053], ["Pd", "4c", 0.2005, 0.25, 0.5838], ["Sn", "4c", 0.3077, 0.25, 0.9121]], "relaxed_in": "r²SCAN", "starting_structure": "a measured one from the Crystallography Open Database", "slab": {"atoms": 24, "thickness_A": 14.8, "surface_cell": {"a": 4.66, "b": 7.97, "gamma": 90.0}}}, "values": {"surface_energy_J_per_m2": 1.25, "work_function_eV": 2.61, "tensile_surface_stress_averaged_over_directions_N_per_m": 0.7, "outer_atoms_move_out_from_slab_middle_A": {"Sm": -0.35}}, "ground_state": {"method": "r²SCAN", "program": "our DFT code", "energy_above_hull_meV_per_atom": 0, "magnetic_order_without_4f_moments": "none"}, "notes_on_the_results": {"notes": ["The remaining notes are on the crystal's structure and ground state.", "Learned potentials relaxed some other structures of this formula and put them higher, and DFT didn't calculate them, so one may still be lower."]}, "run_times": {"this_property": ["The learned potential PET-OMat, first guess at the structure, which DFT may not use (12 atoms): 9 s on 4 vCPUs (AMD EPYC).", "The learned potential PET-OMat, screening and relaxations of candidate slabs, 3 runs (at most 112 atoms): from 50 s (1 face) to 2.9 min (13 faces) on 16 vCPUs, summing to 4.8 min.", "Our DFT code, r²SCAN relaxation in a fixed cell (24 atoms, 32 k-points, cell with vacuum, 6 steps): 92 s on 4 vCPUs (AMD EPYC).", "Our DFT code, r²SCAN relaxation in a fixed cell, 3 runs (24 atoms, 40 k-points, cell with vacuum): from 58 s (6 steps) to 62 s (5 steps) on 16 vCPUs (Intel Xeon), summing to 3.0 min.", "Our DFT code, r²SCAN single point, 3 runs: from 64 s (24 atoms, 60 k-points, cell with vacuum) to 2.0 min (12 atoms, 720 k-points) on 4 vCPUs (Intel Xeon 6975P-C), summing to 4.4 min.", "Our DFT code, r²SCAN single point, 4 runs: from 30 s (12 atoms, 864 k-points) to 88 s (24 atoms, 96 k-points, cell with vacuum) on 16 vCPUs (Intel Xeon), summing to 4.3 min.", "Together these used 3.6 vCPU-hours.", "These runs were for 4 cuts of its faces together."]}}